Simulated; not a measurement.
{"formula": "PdCu8", "space_group": "I4/mmm", "property": "plasma frequency and Fermi velocity", "method": {"name": "r²SCAN", "program": "The DFT code and BoltzTraP2 26.3.1", "known_error": "In our tests on 28 metals, its plasma frequencies missed the measured ones by 13% in the median and were mostly too high, most of all in the magnets Fe and FeSn, at 1.7 and 2.6 times the measured."}, "notes": ["BoltzTraP2 interpolated the bands from 457 irreducible k-points. The sums over the Fermi surface are at 300 K, without spin–orbit coupling. The plasma frequency is Drude's, unscreened. All electrons are taken to have one mean free path λ, which isn't calculated. Correlations that make electrons heavier are left out."], "structure": {"cell": {"a": 7.673, "c": 3.625}, "sites": [["Pd", "2a", 0, 0, 0], ["Cu", "8h", 0.3292, 0.3292, 0], ["Cu", "8i", 0.3371, 0, 0]], "relaxed_in": "r²SCAN", "starting_structure": "a calculated one from the Alexandria database"}, "values": {"plasma_frequency_eV": 6.97, "rms_fermi_velocity_1e5_m_per_s": 9.14, "resistivity_times_mean_free_path_1e-16_ohm_m2": 9.67, "lowest_plasma_frequency_eV": 6.39, "highest_plasma_frequency_eV": 7.24, "resistivity_times_mean_free_path_along_best_axis_1e-16_ohm_m2": 9.05, "resistivity_times_mean_free_path_along_worst_axis_1e-16_ohm_m2": 11.2}, "ground_state": {"method": "r²SCAN", "program": "dft", "energy_above_hull_meV_per_atom": 0, "magnetic_order": "none"}, "notes_on_the_results": {"notes": ["The plasma frequency is 7.24 eV in the ab plane and 6.39 along c, with a root mean square of 6.97. On their own k-mesh, these sums have 0.26 states per eV and atom at the Fermi level.", "The resistivity times λ is 9.05 × 10⁻¹⁶ Ω m² in the ab plane and 11.2 along c, with a harmonic mean of 9.67."]}, "run_times": {"this_property": ["r²SCAN single point with band energies (9 atoms, 375 k-points, bands at 78 k-points): 18 s on 4 vCPUs (AMD EPYC).", "r²SCAN single point with band energies, 4 runs (9 atoms, 375 k-points): from 9 s (bands at 210 k-points) to 13 s (bands at 320 k-points) on 16 vCPUs (AMD EPYC), summing to 47 s.", "BoltzTraP2, band interpolation and Boltzmann transport, 3 runs (9 atoms, 6 bands): from 11 s (78 irreducible k-points) to 15 s (457 irreducible k-points) on 4 vCPUs (Intel Xeon), summing to 37 s.", "Together these used 16 vCPU-minutes."]}}